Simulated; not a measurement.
{"formula": "CuSbS2", "space_group": "Cc", "property": "effective masses", "method": {"name": "r²SCAN without spin–orbit coupling or phonons, as the bare bands' conductivity masses, averaged over each edge's carriers at 300 K", "program": "The DFT code and BoltzTraP2 26.3.1", "known_error": "In our tests against HSE06 with spin–orbit coupling, r²SCAN's mean masses were 8% off for the electrons of 12 semiconductors and 13% off for the holes of nine, which were mostly too light."}, "notes": ["A carrier's mass is the harmonic mean over directions.", "The distance to the next band is the least at one k-point, among the states within 0.1 eV of the edge.", "Spin–orbit coupling on its heavy atoms can change the masses markedly.", "Coordinates of k are in the reciprocal axes of the conventional cell.", "The remaining notes are on the crystal's structure and ground state.", "r²SCAN puts Cu's and Ag's filled d levels too high, so such a compound's gap is typically 0.6 to 1.1 eV too narrow, and can close."], "structure": {"cell": {"a": 11.746, "b": 4.793, "c": 12.557, "beta": 102.54}, "sites": [["Cu", "4a", 0, 0.0225, 0], ["Cu", "4a", 0.0268, 0.4784, 0.2788], ["Sb", "4a", 0.2572, 0.4473, 0.6308], ["Sb", "4a", 0.2526, 0.0689, 0.8665], ["S", "4a", 0.0998, 0.2408, 0.1577], ["S", "4a", 0.1338, 0.2724, 0.4452], ["S", "4a", 0.3715, 0.2105, 0.0506], ["S", "4a", 0.4065, 0.2588, 0.3399]], "relaxed_in": "r²SCAN", "starting_structure": "a guess, made by putting other elements into another crystal's structure, and relaxing or resizing it with learned potentials"}, "values": {"electron_mass_mₑ": 0.83, "electron_masses_by_direction_mₑ": {"at 8° from the normal to the ab plane": 0.45, "along b": 0.92, "at 8° from a": 3.5}, "electron_density_of_states_mass_mₑ": 2.0, "effective_density_of_conduction_states_at_300_K_per_cm3": 7e+19, "conduction_bottom_at": "zone-boundary point k = (1, 0, 0)", "distance_to_the_next_conduction_band_eV": 0.26, "hole_mass_mₑ": 1.9, "hole_masses_by_direction_mₑ": {"at 2° from the normal to the ab plane": 1.2, "along b": 2.1, "at 2° from a": 4.4}, "hole_density_of_states_mass_mₑ": 3.1, "effective_density_of_valence_states_at_300_K_per_cm3": 1.4e+20, "valence_top_at": "near k = (0, 0.18, 0)", "distance_to_the_next_valence_band_eV": 0.17}, "ground_state": {"method": "r²SCAN", "program": "dft", "energy_above_hull_meV_per_atom": 35, "magnetic_order": "none"}, "notes_on_the_results": {"notes": ["The remaining notes are on the crystal's structure and ground state.", "Another structure of this formula, a measured one (COD 9009503) in space group Pnma, lies 28 meV per atom below the crystal."]}, "run_times": {"this_property": ["r²SCAN single point with band energies, 6 runs (16 atoms, 80 k-points): from 25 s (bands at 53 k-points) to 1.9 min (bands at 320 k-points) on 16 vCPUs (Intel Xeon), summing to 7.2 min.", "r²SCAN single point with band energies (16 atoms, 80 k-points, bands at 2 k-points): 45 s on 4 vCPUs (Intel Xeon).", "BoltzTraP2, band interpolation and Boltzmann transport (16 atoms, 7 bands, 740 irreducible k-points): 26 s on 4 vCPUs (AMD EPYC).", "Together these used 2.0 vCPU-hours."]}}